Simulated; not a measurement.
{"formula": "LaFeRhGe2", "space_group": "I-4m2", "property": "magnetocrystalline anisotropy and orbital moments", "method": {"name": "r²SCAN with spin–orbit coupling, in the projected form, by second variation, summed by tetrahedra", "program": "dft", "known_error": "On 20 ferromagnetic metals in our tests, given their measured structures and orders, it had the measured easy direction for 16 and the anisotropy constant within a factor of two for 10, but another order can reverse its sign. r²SCAN has no unique form for spins that can tilt. On 60 random magnets with small cells, in the DFT code but with smearing, older PAW data and coarser k-meshes, the spin–orbit part in its multicollinear form, which we trust less, differed from the projected form's by a median of 21%, and had the other sign for 6. In the projected form, second variation came within 10% of self-consistent runs for 56 of the 58 of those that had both."}, "notes": ["In the calculated order, spins are opposed in all of the Fe–Fe pairs at 4.19 Å and in none at 5.92 Å. The real crystal's pattern can be another.", "The anisotropy is for 0 K, and includes the dipolar energy. We haven't tested the orbital moments against measurements.", "The remaining notes are on the crystal's structure and ground state.", "r²SCAN puts the magnetic metals Cr, Fe and Co too low in energy beside many of their compounds, so one that has been made can seem unstable, most of all where that element is among its competing phases.", "r²SCAN can give a metal moments that are too large, or that the real one lacks, and can choose the wrong order."], "caution": "The crystal's structure or ground state is in some doubt; see the notes after the results.", "structure": {"cell": {"a": 4.187, "c": 10.605}, "sites": [["La", "2a", 0, 0, 0], ["Fe", "2c", 0, 0.5, 0.25], ["Rh", "2d", 0, 0.5, 0.75], ["Ge", "4e", 0, 0, 0.3732]], "relaxed_in": "r²SCAN", "starting_structure": "a calculated one, made by putting other elements into a structure from the Materials Project or the Crystallography Open Database and relaxing it with the learned potential PET-OMat"}, "values": {"anisotropy_constant_MJ_per_m3": 0.11, "anisotropy_energy_meV_per_magnetic_atom": 0.066, "easy_axis": "[1 −1 0]", "hard_axis": "c", "direction_is_clear_of_the_k_point_error": true, "orbital_moments_μB": {"spins along [1 −1 0]": {"Fe": 0.083, "Rh": 0.001}, "spins along [110]": {"Fe": 0.086, "Rh": 0.019}}}, "ground_state": {"method": "r²SCAN", "program": "dft", "energy_above_hull_meV_per_atom": 60, "magnetic_order": "antiferromagnetic"}, "notes_on_the_results": {"notes": ["Spin–orbit coupling is added to the collinear state by second variation. In r²SCAN the spin moments within atomic spheres are Fe ±2.91, Rh ±0.08 μB.", "The easiest direction is [1 −1 0]. Spins along [110] cost 0.066 meV per magnetic atom more, and along c, the hardest, 0.138. The barrier between the first two is K = 0.114 MJ/m³, to within about 0.007 from the k-points and how they are summed. The order has less symmetry than the crystal, and this is for the domain whose spins are reversed by the shortest step along [1 −1 1] and kept by that along [111].", "In meV per magnetic atom, the energy along [110] less that along [1 −1 0] is made of +0.071 from spin–orbit coupling in second variation with smearing, −0.008 from removing the smearing and +0.003 from the dipolar fields between the atoms (without a sample's shape). Half the change in each element's spin–orbit energy is La +0.030, Fe +0.010, Rh −0.025, Ge +0.049. That splits what two elements cause together equally between them, and would add up to the first part if second order were exact.", "Orbital moments are means over a site's atoms, projected on orthogonalised (Löwdin) atomic orbitals, in second variation, and positive where parallel to the atom's spin.", "The dipolar part is summed over the spin density of the run without spin–orbit coupling. It leaves out each atom's field on itself, taking an atom to be all the points that lie nearest to it.", "In its projected form, r²SCAN sees the spin density only along the direction that is being tested, so a tilt of the spins away from that direction has no exchange field.", "The finest k-mesh has 2,048 points. The directions' energies are summed on it by tetrahedra, which have no smearing but converge more slowly with the k-mesh. The density, the spin and orbital moments and the elements' shares have a Gaussian smearing of 0.1 eV. The PAW data and the cutoff, of 561 eV, are the defaults of the DFT code.", "The remaining notes are on the crystal's structure and ground state.", "In its magnetic order, a distortion strains the crystal by up to 0.3%, which is averaged out in the structure that is given."]}, "run_times": {"this_property": ["r²SCAN single point (10 atoms, 256 k-points, spin-polarised): 25 s on 8 vCPUs (Intel Xeon).", "NumPy and SciPy, dipolar sum over the spin density: 3 s on 8 vCPUs (Intel Xeon).", "r²SCAN single point with force-theorem magnetic anisotropy, continued from the converged state, 2 runs (10 atoms, 256 k-points, spin-polarised): 78 s and 5.4 min (2,048-point k-mesh for the non-self-consistent bands) on 8 vCPUs (Intel Xeon).", "Together these used 57 vCPU-minutes."]}}